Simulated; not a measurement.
{"step": "CHCC* → CH* + C2*", "face": "CoSi₂(111)", "about": "Part of a network of reactions for the thermal atomic layer deposition of CoSi2 on itself. The slab was cut from the crystal at rev-vdW-DF2's lattice (a = 5.349 Å), and is 10.7 Å thick, with its lowest 50% of atoms held and Si outermost. In rev-vdW-DF2 it had the lowest surface energy of 18 endings of 9 low-index faces that aren't polar, each in its smallest cell, at chemical potentials midway between those of the film's equilibria with its two neighbouring solids. In rev-vdW-DF2's tests of this slab with Cl, CO and an adatom, a finer k-mesh than the energies' moved an energy of adsorption by up to 0.02 eV (1.6%), a wider cell (where the site was the same) by 0.01 eV (1.2%), and more held layers by 0.09 eV (7.5%), where the percentages are of those energies' mean size.", "method": "Plane-wave PAW DFT in our DFT code. rev-vdW-DF2 made the structures and vibrations, from starts that learned potentials proposed, and r²SCAN+rVV10, optB88-vdW and RPBE are single points on those structures. optB88-vdW is close kin to rev-vdW-DF2, so their agreement shows little, and RPBE has no dispersion, so it binds large fragments too weakly. A star marks what is adsorbed. Each fragment is alone in its cell on a clean face, where a film that grows is crowded and rough. Energies are electronic, with no zero-point energy unless they say so. The slab is Co36Si72, with its lowest 54 atoms held, in a cell of 1.12 nm² by 25 Å, with a dipole correction. Its k-mesh is 2×2 shifted for structures and 3×3 shifted for energies, which are extrapolated from a Gaussian smearing of 0.2 eV. Each energy had a search for lower electronic states. rev-vdW-DF2's also tested for a magnet, and the other methods have spin only where it found one. Wavenumbers are with the slab held still, so by the reduced mass the stretch of a bond to one of its atoms is too low, by up to about half where that atom is much the lighter. Reactants and products are each at their lowest found, and apart, from runs that aren't among those timed here. Atoms count as bonded within 1.22 times the sum of their covalent radii plus 0.1 Å, and hollows of different stacking aren't told apart.", "search": "The learned potential PET-MAD began 18 scans and 40 guesses with the bonds half made, and refined the lowest, which it also tried at 24 other places. Another learned potential climbed from 32 copies of the lowest tops. DFT tried 1 of the lowest paths, and a lower one may exist. Moves between sites and conformers are taken to be faster than the step. One calculator jumped between all these structures, which is the likely cause of any warning on its trajectory's energy.", "known_errors": ["Against 15 barriers of small molecules on Ru, Rh, Ir and NiAl, derived from measurements (three are those of functionals that match molecular beams, one of them RPBE), the mean absolute error was 0.41 eV (46% of the mean size) in rev-vdW-DF2, 0.50 (55%) in r²SCAN+rVV10, 0.35 (39%) in optB88-vdW and 0.16 (18%) in RPBE. On average rev-vdW-DF2 put the 7 from the gas 0.56 eV (77%) too low, the 5 splittings on the surface 0.29 eV (31%) too low and the 3 recombinations 0.28 eV (22%) too high. In rev-vdW-DF2, 29 differences between them of over 0.2 eV (0.87 on average) were 58% off, and 86% had the right sign. So rev-vdW-DF2 missed our pass mark (0.2 eV and 25%, with differences under 50% off and 85% right in sign). RPBE met it. Trends between faces are barely tested. No measured case had a halogen, a precursor or a large ligand, or was on Mo or a silicide.", "A random 162 steps were searched again on PET-MAD alone, about three times as hard and from another seed. In rev-vdW-DF2 its top was over 0.1 eV lower (about 14% of a typical barrier) in 24, and that much higher in 11. Only 10 of the lower ones were converged saddles that lead to the products, and those were at most 0.5 eV lower.", "As a test of the program alone, VASP made r²SCAN+rVV10 single points on the same structures for 1099 steps of smaller fragments without spin. Its barriers differed from our DFT code's by a mean 0.004 eV (0.6% of their mean size), and by at most 0.03."], "outcome": "The top is a saddle that was converged on DFT's forces, with a negative curvature along its mode. DFT relaxations from its two sides gave the structures before and after it. Those could stop at 0.05 eV/Å, so either may be a shelf and no true minimum.", "top_above_the_reactants_eV": {"rev-vdW-DF2": 1.37, "r²SCAN+rVV10": 1.46, "optB88-vdW": 1.24, "RPBE": 1.28, "range": "0.22 eV, 16% of their mean size (0.22 eV without RPBE)"}, "reaction_energy_eV": {"rev-vdW-DF2": 0.94, "r²SCAN+rVV10": 0.87, "optB88-vdW": 0.83, "RPBE": 0.93, "range": "0.11 eV, 12% of their mean size (0.11 eV without RPBE)", "signs": "agree"}, "rates": {"about": "By transition-state theory, at kT/h over the highest in free energy of the top and the two sides, with no tunnelling, diffusion or count of equivalent paths. Where two fragments meet, a constant is per site, and is to be multiplied by both coverages. The adsorbate's atoms vibrate harmonically on a rigid slab, with imaginary modes and those under 50 cm⁻¹ raised to that, which understates the entropy of what is loosely bound.", "°C": [200, 300, 400], "forward": {"rev-vdW-DF2_zero_point_change_to_the_top_eV": -0.07, "rev-vdW-DF2_prefactor_over_the_top_at_300_°C_per_s": "1.8e+13", "log10_rate_constant_per_s": {"rev-vdW-DF2": [-0.6, 1.9, 3.6], "r²SCAN+rVV10": [-1.6, 1.1, 3.0], "optB88-vdW": [0.8, 3.0, 4.6], "RPBE": [0.3, 2.6, 4.3], "range": [2.4, 1.9, 1.6], "range_without_RPBE": [2.4, 1.9, 1.6]}}, "backward": {"rev-vdW-DF2_zero_point_change_to_the_top_eV": -0.04, "rev-vdW-DF2_prefactor_over_the_top_at_300_°C_per_s": "7.4e+12", "log10_rate_constant_per_s": {"rev-vdW-DF2": [8.6, 9.4, 10.0], "r²SCAN+rVV10": [6.9, 8.0, 8.7], "optB88-vdW": [8.9, 9.7, 10.2], "RPBE": [9.5, 10.1, 10.6], "range": [2.6, 2.1, 1.9], "range_without_RPBE": [2.0, 1.7, 1.5]}}}, "in_rev-vdW-DF2": {"apart": {"CHCC*": "C to 2 Co and 2 Si; C to 1 Co and 1 Si (×2)", "CH*": "C to 2 Co and 2 Si", "C2*": "C to 1 Co and 1 Si (×2)"}, "along_the_path": {"before": {"eV_against_the_top_on_the_structures_mesh": -1.02, "parting_C2–C3_Å": 1.38, "bonded": "C to 1 Co and 1 Si (×2)"}, "top": {"eV_against_the_top_on_the_structures_mesh": 0.0, "parting_C2–C3_Å": 2.19, "bonded": "C to 1 Co and 1 Si (×3)"}, "after": {"eV_against_the_top_on_the_structures_mesh": -0.2, "parting_C2–C3_Å": 2.98, "bonded": "C to 1 Co and 1 Si (×3)"}}, "at_the_top": {"bonds_to_the_slab_Å": {"C1–Si(s)": [1.82], "C1–Co(s)": [2.06], "C2–Si(s)": [1.85], "C2–Co(s)": [2.17], "C3–Co(s)": [1.87], "C3–Si(s)": [1.88]}, "own_bonds_Å": {"C1–C2": 1.29, "C3–H4": 1.09}, "bader_charge_e": -2.5, "bader_charges_e": {"C1": -0.84, "C2": -0.79, "C3": -0.95, "H4": 0.08}, "work_function_eV": {"clean": 5.15, "with_it": 5.0}, "d_band_centre_of_the_bonded_atoms_when_clean_eV": -1.26, "largest_move_of_a_slab_atom_Å": 0.28, "wavenumbers_cm-1": "308i 236 337 359 439 452 587 612 735 856 1646 3061", "structure_Å": "C1 0.00 0.00 1.26; C2 -1.27 -0.26 1.29; C3 -1.84 -2.37 1.10; H4 -2.24 -2.39 2.12; Co(s) -0.67 0.71 -0.55; Si(s) 1.42 -0.35 0.17; Si(s) -2.73 -0.30 0.16; Co(s) -2.62 -2.43 -0.60; Si(s) -0.58 -3.45 0.23"}}, "run_times": ["a search for a fragment's poses with the learned potential PET-MAD (112 atoms): 548 s on 16 vCPUs (AMD EPYC).", "a search for a step's saddles with the learned potential PET-MAD (112 atoms): 900 s on 16 vCPUs (AMD EPYC).", "rev-vdW-DF2 search for a saddle and its ends in our DFT code, with the learned potential PET-MAD choosing the steps (112 atoms): 477 s on 16 vCPUs (AMD EPYC).", "rev-vdW-DF2 relaxation of a slab in our DFT code (108 atoms): 32 s on 16 vCPUs (AMD EPYC).", "rev-vdW-DF2 single point on a slab in our DFT code, with a search for lower electronic states, 3 runs (108 to 112 atoms): 21 to 476 s each on 16 vCPUs (AMD EPYC).", "r²SCAN+rVV10 single point on a slab in our DFT code, with a search for lower electronic states, 2 runs (108 to 112 atoms): 135 to 221 s each on 16 vCPUs (AMD EPYC).", "optB88-vdW single point on a slab in our DFT code, with a search for lower electronic states, 2 runs (108 to 112 atoms): 38 to 71 s each on 16 vCPUs (AMD EPYC).", "RPBE single point on a slab in our DFT code, with a search for lower electronic states, 2 runs (108 to 112 atoms): 31 to 60 s each on 16 vCPUs (AMD EPYC).", "searches for saddles and their ends with a learned potential, and not DFT (112 atoms): 11 s on one shared H100.", "rev-vdW-DF2 force constants of an adsorbate by finite differences in our DFT code (112 atoms): 461 s on 16 vCPUs (AMD EPYC)."]}